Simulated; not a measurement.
{"formula": "NdOsSi3", "space_group": "I4mm", "property": "plasma frequency and Fermi velocity", "method": {"name": "r²SCAN", "program": "Our DFT code and BoltzTraP2 26.3.1", "known_error": "In our tests on 28 metals, its plasma frequencies missed the measured ones by 13% in the median and were mostly too high, most of all in the magnets Fe and FeSn, at 1.7 and 2.6 times the measured."}, "notes": ["BoltzTraP2 interpolated the bands from 210 irreducible k-points. The sums over the Fermi surface are at 300 K, without spin–orbit coupling. The plasma frequency is Drude's, unscreened. All electrons are taken to have one mean free path λ, which isn't calculated. Correlations that make electrons heavier are left out.", "The remaining notes are on the crystal's structure and ground state.", "Nd is calculated as trivalent, with its 4f electrons held in the core, so their moment and levels are left out. Its PAW file is pslibrary's, regenerated with an added f projector that was set by agreement with VASP.", "The ground state's values with spin–orbit coupling are our DFT code's without it, plus the changes that VASP finds in r²SCAN, since our DFT code can't add it with our PAW files that hold 4f electrons in the core."], "values": {"plasma_frequency_eV": 4.27, "rms_fermi_velocity_1e5_m_per_s": 5.94, "resistivity_times_mean_free_path_1e-16_ohm_m2": 17.4, "lowest_plasma_frequency_eV": 3.85, "highest_plasma_frequency_eV": 4.99, "resistivity_times_mean_free_path_along_best_axis_1e-16_ohm_m2": 12.4, "resistivity_times_mean_free_path_along_worst_axis_1e-16_ohm_m2": 21.8}, "structure": {"cell": {"a": 4.241, "c": 9.942}, "sites": [["Nd", "2a", 0, 0, 0], ["Os", "2a", 0, 0, 0.3434], ["Si", "2a", 0, 0, 0.5786], ["Si", "4b", 0, 0.5, 0.2376]], "relaxed_in": "r²SCAN", "starting_structure": "a calculated one from the Materials Project"}, "ground_state": {"method": "r²SCAN", "program": "our DFT code", "energy_above_hull_meV_per_atom": 17, "magnetic_order_without_4f_moments": "none"}, "notes_on_the_results": {"notes": ["The plasma frequency is 3.85 eV in the ab plane and 4.99 along c, with a root mean square of 4.27. On their own k-mesh, these sums have 0.35 states per eV and atom at the Fermi level.", "The resistivity times λ is 21.8 × 10⁻¹⁶ Ω m² in the ab plane and 12.4 along c, with a harmonic mean of 17.4."]}, "run_times": {"this_property": ["Our DFT code, r²SCAN single point with band energies, 3 runs (5 atoms, 512 k-points): from 12 s (bands at 89 k-points) to 25 s (bands at 320 k-points) on 4 vCPUs (AMD EPYC), summing to 53 s.", "BoltzTraP2, band interpolation and Boltzmann transport, 2 runs (5 atoms): 6 s (3 bands, 89 irreducible k-points) and 7 s (4 bands, 210 irreducible k-points) on 4 vCPUs (Intel Xeon).", "Together these used 4.4 vCPU-minutes."]}}